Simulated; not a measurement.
{"formula": "Li3P7", "space_group": "P2_12_12_1", "property": "point defect", "of": {"defect": "As on P's site", "site": ["P", "4a", 0.0334, 0.9298, 0.2343]}, "method": {"name": "r²SCAN supercell at one k-point, searched from several starting structures in PBEsol, corrected for its size, and set against HSE06's band edges", "program": "VASP 6.6.1, with our DFT code for the band edges and the permittivity, and pydefect 0.10.1 for the correction"}, "notes": ["An electron that might trap itself beside it wasn't sought. Only the nearest neighbours are listed, so longer bonds may be left out. HSE06 often makes so wide a gap too narrow, by a few tenths of an eV or, in the widest, by over 2 eV, so levels may lie further from one edge or both than is given, and one just inside the true gap may be missed. The edges' error also passes into the formation energies of charged states, and of those with a shallow or localised carrier.", "The remaining notes are on the crystal's structure and ground state.", "The gap in r²SCAN is typically 20 to 30% too narrow, by our tests."], "structure": {"cell": {"a": 7.625, "b": 9.831, "c": 10.536}, "sites": [["Li", "4a", 0.0703, 0.0255, 0.0147], ["Li", "4a", 0.0977, 0.801, 0.8093], ["Li", "4a", 0.1508, 0.6929, 0.3161], ["P", "4a", 0.0334, 0.9298, 0.2343], ["P", "4a", 0.0339, 0.9436, 0.566], ["P", "4a", 0.0945, 0.6334, 0.0048], ["P", "4a", 0.1265, 0.2816, 0.0046], ["P", "4a", 0.1366, 0.0483, 0.3882], ["P", "4a", 0.1841, 0.4287, 0.6178], ["P", "4a", 0.218, 0.3747, 0.1805]], "relaxed_in": "r²SCAN", "starting_structure": "a calculated one from the Materials Project"}, "values": {"host_band_gap_eV": 2.54, "stable_charges": [0, -2], "further_charges_may_be_stable": true, "transition_levels": [{"charges": "0/-2", "above_valence_band_eV": 2.23, "below_conduction_band_eV": 0.3}], "formation_energy_with_fermi_level_at_valence_band_top_eV": {"+2": 0.29, "0": 0.08, "-1": 2.4, "-2": 4.55}, "formation_energy_with_fermi_level_in_mid_gap_eV": 0.08, "growth_for_these_energies": {"favours_the_defect": "most", "chemical_potentials_from_elements_at_0_K_eV": {"As": 0.0, "P": -0.08}, "in_equilibrium_with": ["elemental As", "solid LiP₂ (structure by analogy)", "solid Li₃P₁₁ from OQMD"]}, "capture_of_a_carrier": {"charge_before": -2, "captures": "hole", "zero_phonon_line_eV": 2.16, "relaxation_energy_eV": 0.48, "mean_phonon_energy_meV": 30, "huang_rhys_factor": 16.1, "classical_barrier_to_nonradiative_capture_eV": 1.47, "emission_peak_if_radiative_eV": 1.68, "emission_width_at_300_K_eV": 0.39}}, "ground_state": {"method": "r²SCAN", "program": "our DFT code", "energy_above_hull_meV_per_atom": 3, "magnetic_order": "none"}, "notes_on_the_results": {"notes": ["Charges from +2 to −2 were calculated, in a supercell of 80 atoms whose images lie 12.4 Å apart. There, at one mean-value k-point, away from Γ, VASP relaxed 19 defect structures with PBEsol, and then, with r²SCAN, the best at each charge that the defect held. A relaxation stops, often at its first step in the second functional, once it is predicted to gain under 4 meV more in the first or 8 meV in the second, and that gain is counted. One that runs out of steps may have up to 50 meV left. The size correction (after Kumagai and Oba) uses a static permittivity of 9.1 to 10.4 by axis. Of three sites it is on the one that is lowest at a charge of 0, by 0.01 and 0.17 eV in PBEsol. Its other charges were started only there, and on another site its levels may differ. Of the seven sites that P has, only three were calculated.", "Aligned by the mean electrostatic potential, HSE06's valence-band top lies 0.27 eV below r²SCAN's, and its conduction-band bottom 0.18 eV above r²SCAN's, whose gap is 2.08 eV with the supercell's settings. Unless it is said below, a deep level stays put while those edges move, so its depth changes by that edge's shift.", "The level (0/−2) takes more than one electron at once, but there the charge −1 lies 0.08 eV higher, so near that a negative U isn't shown. No positive state was found to be stable in the gap (though the crossing (+2/0) lies only 0.10 eV inside the valence band).", "At a charge of 0, it has 2 P at 2.26 to 2.30 Å and 2 Li at 2.58 to 2.69 Å, where P had 2 P at 2.15 to 2.18 Å and 2 Li at 2.51 to 2.64 Å. At a charge of −2, it has 2 P at 2.34 Å and 2 Li at 2.56 to 2.59 Å, where P had 2 P at 2.15 to 2.18 Å and 2 Li at 2.51 to 2.64 Å, and lies 0.3 Å off the site, and one P atom has moved 0.9 Å off its site.", "At a charge of +2 it or the atoms near it can rearrange, but the best such structure that was found misses being stable by 0.21 eV where it comes nearest: it has 3 P at 2.33 to 2.40 Å, where P had 2 P at 2.15 to 2.18 Å and 1 Li at 2.51 Å (of which 1 Li is now 2.94 Å away), and lies 0.4 Å off the site, and one P atom has moved 0.8 Å towards the defect's site.", "These energies put the crystal 3 meV per atom above its competing phases of other formulas, which is within the functional's error, so it is taken as level with them, which narrows the chemical potentials' range or fixes them.", "At a charge of −2 the defect can capture a hole from the valence-band top, which frees 2.16 eV. The atoms then move, by 3.3 amu^½ Å in mass-weighted distance, and give 0.48 eV to phonons, so the emission peaks at 1.68 eV. Of that relaxation, 0.10 eV is the correction for the cell's size, mostly for the ions' polarisation beyond it. The motion and its forces are only those within the cell. By the forces that set off that motion, the phonons' mean energy is 30 meV, and so the Huang–Rhys factor is 16. That makes the band 0.28 eV wide at half its height in the cold, and 0.39 eV at 300 K. The two states' parabolas cross 1.5 eV up, which is the classical barrier to capture without light. Any error in HSE06's gap passes into these energies. This capture is at the level (−1/−2), 2.16 eV above the valence-band top and 0.38 eV below the conduction-band bottom. That isn't among the levels above, since the state at a charge of −1 misses being stable by 0.08 eV where it comes nearest. In that state, with one unpaired electron and 57% of the atoms' spin on two P, it has 2 P at 2.30 Å and 2 Li at 2.58 to 2.69 Å, where P had 2 P at 2.15 to 2.18 Å and 2 Li at 2.51 to 2.64 Å. Stiff modes rule the phonons' mean energy, so the Huang–Rhys factor is a lower bound. In our tests in GaN, this method's emission peaks were 0.15 to 0.9 eV too low.", "With the Fermi level less than 0.26 eV below the conduction-band bottom its energy is below zero, so it would form until it had pushed the Fermi level back."], "on_the_method": {"known_error": "This sort of defect wasn't checked systematically, but donors' levels deeper than 0.1 eV were 0.4 eV from measured ones on average, and anion vacancies' 0.6 eV; formation energies were 0.5 eV off for Schottky and Frenkel pairs, nearly all in halides, and a like calculation of neutral oxygen vacancies was 0.8 eV off."}}, "run_times": {"this_property": ["Our DFT code, r²SCAN single point (40 atoms, 3×3×3 k-mesh): 8 s on 16 vCPUs (AMD EPYC).", "Our DFT code, HSE06 single point with band energies (40 atoms, 3×3×3 k-mesh, bands at 3 k-points): 4.7 min on 32 vCPUs (AMD EPYC).", "Our DFT code, r²SCAN single point with band energies (40 atoms, 36 k-points, bands at 4 k-points): 13 s on 16 vCPUs (AMD EPYC).", "Our DFT code, r²SCAN DFPT Γ-point phonons, permittivity and Born charges with their ground state (40 atoms, 24 k-points, further k-points of its own for the field's response): 3.8 min on 16 vCPUs (AMD EPYC).", "pydefect, finite-size charge corrections, 19 runs: 2 to 3 s each on 4 vCPUs (AMD EPYC), summing to 40 s.", "Its runs, timed or not, include those on the perfect crystal, and any on an element, but not those behind its hull of competing phases."]}}